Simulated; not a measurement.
{"step": "CH3CH(CH3)NH2* → CH3CH(CH3)NH* + H*", "face": "Ni₂Al₃(10-11)", "about": "Part of a network of reactions for the thermal atomic layer deposition of Ni2Al3 on itself. The slab was cut from the crystal at rev-vdW-DF2's lattice (a = 4.023, c = 4.895 Å), and is 8.5 Å thick, with its lowest 56% of atoms held and Al outermost. In rev-vdW-DF2 it had the lowest surface energy of 27 endings of 9 low-index faces that aren't polar, each in its smallest cell, at chemical potentials midway between those of the film's equilibria with its two neighbouring solids. In rev-vdW-DF2's tests of this slab with Cl, CO and an adatom, a finer k-mesh than the energies' moved an energy of adsorption by up to 0.01 eV (0.9%), a wider cell (where the site was the same) by 0.01 eV (0.9%), and more held layers by 0.04 eV (2.9%), where the percentages are of those energies' mean size.", "method": "Plane-wave PAW DFT in our DFT code. rev-vdW-DF2 made the structures and vibrations, from starts that learned potentials proposed, and r²SCAN+rVV10, optB88-vdW and RPBE are single points on those structures. optB88-vdW is close kin to rev-vdW-DF2, so their agreement shows little, and RPBE has no dispersion, so it binds large fragments too weakly. A star marks what is adsorbed. Each fragment is alone in its cell on a clean face, where a film that grows is crowded and rough. Energies are electronic, with no zero-point energy unless they say so. The slab is Al60Ni30, with its lowest 50 atoms held, in a cell of 1.21 nm² by 27.5 Å, with a dipole correction. Its k-mesh is 2×2 shifted for structures and 3×3 for energies, which are extrapolated from a Gaussian smearing of 0.2 eV. Each energy had a search for lower electronic states. rev-vdW-DF2's also tested for a magnet, and the other methods have spin only where it found one. Wavenumbers are with the slab held still, so by the reduced mass the stretch of a bond to one of its atoms is too low, by up to about half where that atom is much the lighter. Reactants and products are each at their lowest found, and apart, from runs that aren't among those timed here. Free molecules and solids were relaxed in rev-vdW-DF2 too, in cells and meshes of their own, and each method has one cutoff for them and the slab. Atoms count as bonded within 1.22 times the sum of their covalent radii plus 0.1 Å, and hollows of different stacking aren't told apart.", "search": "The learned potential PET-MAD began 18 scans and 40 guesses with the bonds half made, and refined the lowest, which it also tried at 24 other places. Another learned potential climbed from 32 copies of the lowest tops. DFT tried 3 of the lowest paths, and a lower one may exist. Moves between sites and conformers are taken to be faster than the step. One calculator jumped between all these structures, which is the likely cause of any warning on its trajectory's energy.", "known_errors": ["Against 15 barriers of small molecules on Ru, Rh, Ir and NiAl, derived from measurements (three are those of functionals that match molecular beams, one of them RPBE), the mean absolute error was 0.41 eV (46% of the mean size) in rev-vdW-DF2, 0.50 (55%) in r²SCAN+rVV10, 0.35 (39%) in optB88-vdW and 0.16 (18%) in RPBE. On average rev-vdW-DF2 put the 7 from the gas 0.56 eV (77%) too low, the 5 splittings on the surface 0.29 eV (31%) too low and the 3 recombinations 0.28 eV (22%) too high. In rev-vdW-DF2, 29 differences between them of over 0.2 eV (0.87 on average) were 58% off, and 86% had the right sign. So rev-vdW-DF2 missed our pass mark (0.2 eV and 25%, with differences under 50% off and 85% right in sign). RPBE met it. Trends between faces are barely tested. No measured case had a halogen, a precursor or a large ligand, or was on Mo or a silicide.", "A random 162 steps were searched again on PET-MAD alone, about three times as hard and from another seed. In rev-vdW-DF2 its top was over 0.1 eV lower (about 14% of a typical barrier) in 24, and that much higher in 11. Only 10 of the lower ones were converged saddles that lead to the products, and those were at most 0.5 eV lower.", "As a test of the program alone, VASP made r²SCAN+rVV10 single points on the same structures for 1099 steps of smaller fragments without spin. Its barriers differed from our DFT code's by a mean 0.004 eV (0.6% of their mean size), and by at most 0.03."], "outcome": "The top is a saddle that was converged on DFT's forces, with a negative curvature along its mode. DFT relaxations from its two sides gave the structures before and after it. Those could stop at 0.05 eV/Å, so either may be a shelf and no true minimum.", "top_above_the_reactants_eV": {"rev-vdW-DF2": 0.81, "r²SCAN+rVV10": 0.93, "optB88-vdW": 0.76, "RPBE": 0.89, "range": "0.17 eV, 20% of their mean size (0.17 eV without RPBE)"}, "top_above_the_free_molecule_eV": {"rev-vdW-DF2": -0.55, "r²SCAN+rVV10": -0.52, "optB88-vdW": -0.64, "RPBE": 0.18, "range": "0.82 eV, 174% of their mean size (0.12 eV without RPBE)", "signs": "differ, but only by RPBE's"}, "reaction_energy_eV": {"rev-vdW-DF2": -0.93, "r²SCAN+rVV10": -0.96, "optB88-vdW": -1.02, "RPBE": -0.83, "range": "0.19 eV, 20% of their mean size (0.09 eV without RPBE)", "signs": "agree"}, "rates": {"about": "By transition-state theory, at kT/h over the highest in free energy of the top and the two sides, with no tunnelling, diffusion or count of equivalent paths. Where two fragments meet, a constant is per site, and is to be multiplied by both coverages. The adsorbate's atoms vibrate harmonically on a rigid slab, with imaginary modes and those under 50 cm⁻¹ raised to that, which understates the entropy of what is loosely bound.", "°C": [200, 300, 400], "forward": {"rev-vdW-DF2_zero_point_change_to_the_top_eV": -0.24, "rev-vdW-DF2_prefactor_over_the_top_at_300_°C_per_s": "6.8e+12", "log10_rate_constant_per_s": {"rev-vdW-DF2": [6.7, 7.8, 8.7], "r²SCAN+rVV10": [5.4, 6.8, 7.7], "optB88-vdW": [7.1, 8.2, 9.0], "RPBE": [5.8, 7.1, 8.0], "range": [1.7, 1.4, 1.3], "range_without_RPBE": [1.7, 1.4, 1.3]}}, "backward": {"rev-vdW-DF2_zero_point_change_to_the_top_eV": -0.06, "rev-vdW-DF2_prefactor_over_the_top_at_300_°C_per_s": "1.4e+13", "log10_rate_constant_per_s": {"rev-vdW-DF2": [-4.7, -1.5, 0.7], "r²SCAN+rVV10": [-6.3, -2.9, -0.5], "optB88-vdW": [-5.2, -2.0, 0.3], "RPBE": [-4.5, -1.4, 0.8], "range": [1.8, 1.5, 1.3], "range_without_RPBE": [1.6, 1.4, 1.2]}}, "from_the_gas": {"about": "Of an ideal gas that is trapped at every collision, and then either leaves or takes this step, on 15 sites a nm².", "collisions_per_site_and_s_at_10_Pa": [11000.0, 9500.0, 8800.0], "log10_chance_per_collision": {"rev-vdW-DF2": [0.0, 0.0, 0.0], "r²SCAN+rVV10": [0.0, 0.0, 0.0], "optB88-vdW": [0.0, 0.0, 0.0], "RPBE": [-4.6, -4.4, -4.2], "range": [4.6, 4.4, 4.2], "range_without_RPBE": [0.0, 0.0, 0.0]}}}, "in_rev-vdW-DF2": {"apart": {"CH3CH(CH3)NH2*": "N to 1 Al", "CH3CH(CH3)NH*": "N to 2 Al", "H*": "H to 1 Al"}, "along_the_path": {"before": {"eV_against_the_top_on_the_structures_mesh": -0.83, "parting_N11–H12_Å": 1.03, "bonded": "N to 1 Al"}, "top": {"eV_against_the_top_on_the_structures_mesh": 0.0, "parting_N11–H12_Å": 1.53, "bonded": "N to 1 Al; H to 1 Al"}, "after": {"eV_against_the_top_on_the_structures_mesh": -0.87, "parting_N11–H12_Å": 3.09, "bonded": "N to 1 Al; H to 1 Al"}}, "at_the_top": {"bonds_to_the_slab_Å": {"N11–Al(s)": [1.92], "H12–Al(s)": [1.82]}, "own_bonds_Å": {"C1–C5": 1.53, "C5–C7": 1.53, "C5–N11": 1.47}, "bader_charge_e": -0.9, "bader_charges_e": {"C1": 0.02, "C5": 0.36, "C7": 0.02, "N11": -1.25}, "work_function_eV": {"clean": 3.87, "with_it": 3.57}, "largest_move_of_a_slab_atom_Å": 0.35, "wavenumbers_cm-1": "1246i 32 46 61 160 170 227 235 302 395 414 556 586 818 863 898 920 948 1065 1095 1124 1144 1248 1274 1338 1343 1363 1426 1426 1442 1449 2780 2923 2934 2990 2996 3000 3017 3351", "structure_Å": "C1 0.00 0.00 3.62; H2 -0.86 -0.26 4.26; H3 0.90 0.01 4.25; H4 0.11 -0.79 2.86; C5 -0.22 1.37 2.97; H6 0.66 1.58 2.32; C7 -0.31 2.48 4.01; H8 -0.44 3.46 3.52; H9 0.59 2.51 4.63; H10 -1.18 2.32 4.67; N11 -1.40 1.36 2.08; H12 -1.78 2.80 1.73; H13 -2.23 1.08 2.61; Al(s) -1.41 0.87 0.22; Al(s) -2.10 3.78 0.23"}}, "notes": ["No barrier was sought between the gas and its adsorbed state."], "run_times": ["a search for a fragment's poses with the learned potential PET-MAD (103 atoms): 901 s on 16 vCPUs (AMD EPYC).", "a search for a step's saddles with the learned potential PET-MAD (103 atoms): 1,631 s on 16 vCPUs (AMD EPYC).", "rev-vdW-DF2 search for a saddle and its ends in our DFT code, with the learned potential PET-MAD choosing the steps (103 atoms): 1,457 s on 16 vCPUs (Intel Xeon).", "rev-vdW-DF2 relaxation of a slab in our DFT code (90 atoms): 31 s on 16 vCPUs (AMD EPYC).", "rev-vdW-DF2 single point on a slab in our DFT code, with a search for lower electronic states, 3 runs (90 to 103 atoms): 22 to 587 s each on 16 vCPUs (AMD EPYC, Intel Xeon).", "r²SCAN+rVV10 single point on a slab in our DFT code, with a search for lower electronic states, 2 runs (90 to 103 atoms): 209 to 224 s each on 16 vCPUs (AMD EPYC, Intel Xeon).", "optB88-vdW single point on a slab in our DFT code, with a search for lower electronic states, 2 runs (90 to 103 atoms): 123 to 151 s each on 16 vCPUs (Intel Xeon).", "RPBE single point on a slab in our DFT code, with a search for lower electronic states, 2 runs (90 to 103 atoms): 37 to 205 s each on 16 vCPUs (AMD EPYC, Intel Xeon).", "searches for saddles and their ends with a learned potential, and not DFT (103 atoms): 19 s on one shared H100.", "rev-vdW-DF2 force constants of an adsorbate by finite differences in our DFT code, 3 runs (103 atoms): 433 to 721 s each on 16 vCPUs (AMD EPYC, Intel Xeon)."]}